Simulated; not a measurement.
{"formula": "NaPaAs2", "space_group": "R-3m", "property": "refractive index and optical absorption", "method": {"name": "r²SCAN+rVV10 by independent particles, moved to HSE06's gap, without excitons, local fields, phonons or spin–orbit coupling", "program": "dft", "known_error": "In our tests on 54 crystals with direct gaps over 1.2 eV, it missed the refractive index measured below the gap by 3% on average, while Abbe numbers were about a quarter too high, and absorption near the edge was often only half the measured."}, "notes": ["If p, d or f levels of Pa form a band edge, spin–orbit coupling mixes them, which can brighten a weak or forbidden transition, though not one that parity forbids. r²SCAN+rVV10 misplaces the f levels of Pa, so the transitions from or to them are unreliable.", "The onsets share the error of HSE06's gap. In our three tests on gaps that end in an empty f level, HSE06 without spin–orbit coupling lay 0 to 1.1 eV above the measured optical gap.", "Coordinates of k are in the reciprocal axes of the conventional cell.", "The remaining notes are on the crystal's structure and ground state.", "Few compounds of Pa have been made, so a missing competing phase is likelier than usual.", "The gap in r²SCAN+rVV10 is typically 20 to 30% too narrow, by our tests."], "caution": "Some of these results are doubtful; see the notes after them.", "values": {"refractive_index_at_long_wavelengths": 3.32, "electronic_permittivity": 11.0, "refractive_index_at_589_nm": 5.28, "refractive_index_at_589_nm_by_polarisation": {"across c": 5.97, "along c": 3.54}, "birefringence_at_long_wavelengths": 0.629, "birefringence_at_589_nm": 2.432, "abbe_number": null, "onset_of_direct_absorption_at_1_per_μm_eV": 1.87, "onset_above_band_gap_eV": 0.1, "onset_of_direct_absorption_at_10_per_μm_eV": 1.96, "direct_absorption_at_589_nm_per_μm": 25, "efficiency_of_an_ideal_solar_cell_0.5_μm_thick_by_direct_absorption_percent": 23.9}, "structure": {"cell": {"a": 4.218, "c": 20.067}, "sites": [["Na", "3a", 0, 0, 0], ["Pa", "3b", 0, 0, 0.5], ["As", "6c", 0, 0, 0.2391]], "relaxed_in": "r²SCAN+rVV10", "starting_structure": "a calculated one from the Alexandria database"}, "ground_state": {"method": "r²SCAN+rVV10", "program": "dft", "energy_above_hull_meV_per_atom": 0, "magnetic_order": "none"}, "notes_on_the_results": {"notes": ["Every transition is moved up by 0.59 eV, which makes the least direct gap 1.87 eV, as in HSE06. The band gap in HSE06 is 1.78 eV, and without phonons nothing is absorbed between the two.", "The transition across r²SCAN+rVV10's least direct gap, at a point near k = (0.03, 0.27, 0.84), is weak: its Kane energy 2|p|²/m is 0.14 eV, as a mean over polarisations (0.01 across c and 0.41 along c). No transition at that point up to 3.0 eV higher has a mean Kane energy of 1 eV. But absorption is strong just above that gap, so the transition across the least direct gap doesn't describe the edge.", "Up to 9 eV, the mean ε₂, smoothed by 0.1 eV, has 5 peaks, of which the lowest in energy and the most prominent are 18 at 2.3 eV, 14 at 3.5 eV, 9.9 at 5.7 eV and 8.4 at 6.8 eV.", "Light of 589 nm lies above the direct gap, so the index there is the real part of a complex one, which we haven't tested and which can change fast with the wavelength. The mean index doesn't rise from 656 nm to 486, where it is 4.71 and 3.42, so it has no Abbe number.", "Sunlight (AM1.5G) offers 20.2 mA/cm² above the band gap of 1.78 eV, of which a film 500 nm thick on a mirror, with no reflection at its front, absorbs 17.6 by direct transitions. With only the radiative loss of a perfect absorber with that gap, a film's efficiency would be 23.9%.", "Spin–orbit coupling, which is left out, narrows the least direct gap by 0.07 eV, and may move the onsets by as much."]}, "run_times": {"this_property": ["HSE06 single point with band energies (4 atoms, 196 k-points, bands at 9 k-points): 61 s on 16 vCPUs (AMD EPYC).", "r²SCAN+rVV10 single point with independent-particle optics (4 atoms, 196 k-points, 58 bands, k·p interpolation between the k-points): 22 s on 4 vCPUs (AMD EPYC).", "r²SCAN+rVV10 single point with independent-particle optics (4 atoms, 196 k-points, 1 k-point for the optics, 19 empty bands): 10 s on 4 vCPUs (AMD EPYC).", "Together these used 18 vCPU-minutes."]}}